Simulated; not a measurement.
{"formula": "MgCdSe2", "space_group": "P-4m2", "property": "point defect", "of": {"defect": "Al on Mg's site"}, "method": {"name": "HSE06 supercell at one k-point, with the atoms held where r²SCAN+rVV10 left them after a search in PBEsol, and corrected for its size", "program": "VASP 6.6.1, with our DFT code for the band gap and the permittivities, and pydefect 0.10.1 for the correction", "known_error": "Twenty donors' levels were 0.13 eV from measured ones on average, but the eight deeper than 0.1 eV were 0.3 off and the worst 1.2."}, "notes": ["Charges from +1 to −1 were calculated, in a supercell of 48 atoms whose images lie 11.3 Å apart. There, at one k-point, VASP relaxed seven defect structures with PBEsol, and then, with r²SCAN+rVV10, the best at each charge that the defect held. A relaxation stops, often at its first step in the second functional, once it is predicted to gain under 4 meV more in the first or 8 meV in the second, and that gain is counted. One that runs out of steps may have up to 50 meV left. The size correction (after Kumagai and Oba) uses a static permittivity of 7.9 to 8.1 by axis.", "A DX centre isn't ruled out, since the search has missed that deep state of charge −1 in other such donors. Only the nearest neighbours are listed, so longer bonds may be left out.", "The remaining notes are on the crystal's structure and ground state.", "The gap in r²SCAN+rVV10 is typically 20 to 30% too narrow, by our tests."], "caution": "Some of these results are doubtful; see the notes after them.", "structure": {"cell": {"a": 4.259, "c": 5.991}, "sites": [["Mg", "1a", 0, 0, 0], ["Cd", "1c", 0.5, 0.5, 0.5], ["Se", "2g", 0, 0.5, 0.2388]], "relaxed_in": "r²SCAN+rVV10", "starting_structure": "a calculated one, made by putting other elements into a structure from the Materials Project or the Crystallography Open Database and relaxing it with the learned potential PET-OMat"}, "values": {"host_band_gap_eV": 2.49, "stable_charges": [1, 0], "transition_levels": [{"charges": "+1/0", "above_valence_band_eV": 2.46, "below_conduction_band_eV": 0.04, "kind": "shallow donor"}]}, "ground_state": {"method": "r²SCAN+rVV10", "program": "our DFT code", "energy_above_hull_meV_per_atom": 14, "magnetic_order": "none"}, "notes_on_the_results": {"notes": ["VASP then ran HSE06 on two of the defect's structures and on the perfect cell, with the atoms held. Those are the states that were stable in r²SCAN or might become so, and the hybrid hasn't tested any other charge. The valence-band top is the perfect cell's highest level, moved by r²SCAN's step from its k-point to the true top, and the gap of 2.5 eV is HSE06's by our DFT code.", "As the Fermi level rises through the gap, the defect's charge goes from +1 to 0. (+1/0) is shallow: no deeper state of its electron was found, and a hydrogen-like model with a calculated band mass of 0.18 free-electron masses binds it by roughly 0.037 eV. No negative state was found to be stable in the gap.", "Counting from the valence-band top, the study from r²SCAN+rVV10's energies, in the same gap, has (+1/0) shallow, about 0.037 eV from its own band's edge by a hydrogen-like model.", "At a charge of +1, it has 4 Se at 2.42 Å, where Mg had 4 Se at 2.57 Å.", "In HSE06 some of the charge is in a band at a charge of 0, so that state is left out.", "These further numbers aren't settled. A state at a charge of 0 isn't counted, since some of the charge is in a band. If it is counted, then by HSE06's own states, at +1 and 0, (+1/0) lies 0.53 eV inside the conduction band. The energy of so spread an electron depends on the cell. At its one k-point, the perfect crystal's lowest empty level lies 0.94 eV above the conduction-band bottom, and the electron gains up to 0.10 eV by exchange with itself.", "A shallow level's depth isn't the hybrid's own, since the model takes its mass and permittivity from the study in r²SCAN. HSE06 often makes so wide a gap too narrow, by a few tenths of an eV or, in the widest, by over 2 eV, so levels may lie further from one edge or both than is given, and one just inside the true gap may be missed."]}, "run_times": {"this_property": ["Our DFT code, r²SCAN single point, 2 runs (4 atoms): 3 s (96 k-points) and 7 s (360 k-points) on 4 vCPUs (Intel Xeon).", "Our DFT code, r²SCAN single point with band energies, 3 runs (4 atoms): from 4 s (96 k-points, bands at 3 k-points) to 7 s (96 k-points, bands at 78 k-points) on 4 vCPUs (Intel Xeon), summing to 16 s.", "Our DFT code, HSE06 single point (4 atoms, 108 k-points): 14 s on 16 vCPUs (Intel Xeon).", "Our DFT code, r²SCAN DFPT Γ-point phonons, permittivity and Born charges with their ground state (4 atoms, 150 k-points, 600-point k-mesh for the field's response in a reduced basis): 3.1 min on 4 vCPUs (Intel Xeon).", "pydefect, finite-size charge corrections, 7 runs: 2 s each on 4 vCPUs (AMD EPYC), summing to 14 s.", "Its runs, timed or not, include those on the perfect crystal, and the semilocal search for the defect's structures."]}}